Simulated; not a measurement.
{"formula": "IrAs2", "space_group": "P2_1/c", "property": "an insulator's quasiparticle gap, as photoemission measures it", "method": {"name": "G₀W₀, starting from the crystal as relaxed in r²SCAN", "program": "dft", "settings": {"start": "HSE06"}, "as_run": ["G₀W₀ from HSE06, by the DFT code, on the structure that r²SCAN relaxed in the DFT code, with the screening's full dependence on frequency and without spin–orbit coupling or phonons."], "by_quantity": ["band gap, least direct gap: G₀W₀ from HSE06"], "in_general": "One step of many-body perturbation theory corrects a starting functional's band edges for screened exchange and correlation. Excitons, phonons and spin–orbit coupling, which usually lower absorption edges, are left out. Started from r²SCAN it averaged 0.1 eV above 24 simple solids' measured gaps, and started from HSE06 0.3, scattering by 0.2. Those tests extrapolated the basis, where this calculation takes the DFT code's correction for it, and their errors needn't hold where compact d or f levels form a band edge. The DFT code calculates the quasiparticle levels. Our own scripts extrapolate them in k-points, apply the DFT code's correction for the incomplete basis, interpolate the corrections onto the crystal's denser bands, and for heavy atoms may estimate spin–orbit coupling from its effect in r²SCAN."}, "notes": ["G₀W₀ from HSE06, by the DFT code, on the structure that r²SCAN relaxed in the DFT code, with the screening's full dependence on frequency and without spin–orbit coupling or phonons."], "caution": "Some of these results are doubtful; see the notes after them.", "structure": {"cell": {"a": 6.09, "b": 6.097, "c": 6.189, "beta": 112.89}, "sites": [["Ir", "4e", 0.2275, 0.0004, 0.2085], ["As", "4e", 0.1616, 0.1291, 0.8161], ["As", "4e", 0.3456, 0.6256, 0.1265]], "relaxed_in": "r²SCAN", "starting_structure": "a measured one from the Crystallography Open Database"}, "values": {"band_gap_by_G₀W₀_from_HSE06_in_eV": 1.27, "least_direct_gap_by_G₀W₀_from_HSE06_in_eV": 1.51, "excess_of_the_least_direct_gap_over_the_band_gap_by_G₀W₀_from_HSE06_in_eV": 0.24}, "notes_on_the_results": {"notes": ["Band gap by G₀W₀: 1.27 eV, indirect, from a point near k = (0.41, 0.49, −0.55) to Γ. The least direct gap is 1.51 eV, at the zone-boundary point k = (0.5, 0.5, −0.5). In r²SCAN the valence-band top is at the zone-boundary point k = (0.5, 0, 0), where G₀W₀'s band is too near its own top to tell which is higher. Here k is in the reciprocal axes of the conventional cell.", "In HSE06, G₀W₀'s two edge states lie 1.29 eV apart. With bare exact exchange in place of HSE06's exchange and correlation they would lie 5.3 eV apart, so screening takes back 4.0 eV. The quasiparticles' weights Z are 0.81 at the top and 0.79 at the bottom.", "Convergence: 36 k-points, with the screening and the empty bands cut off at 100 eV, give an unconverged 1.50 eV between the final edge states. Extrapolating the mesh, from 16 and 36 points, changes that by −0.02 eV. The DFT code's own correction for the incomplete basis, taken from two further runs on that finer mesh, one without it and one with it and with the program's own choice of bands and screening cutoff, changes those states' separation by −0.22 eV. An edge lies between the mesh's points, where the correction is interpolated. The numerical error is about ±0.25 eV, mostly from the basis. That error's share from the basis isn't measured for this crystal, but is taken as 40% of the correction, and at least 0.25 eV.", "The compact d levels of Ir converge very slowly with the basis in GW, so where they form a band edge, the gap rests on the DFT code's correction for that basis, and may be off by a few tenths of an eV. But its accuracy isn't established for Ir, where the error may be larger. Spin–orbit coupling narrows r²SCAN's gap by 0.04 eV."], "on_the_method": {"caveats": ["The compact d levels of Ir converge very slowly with the basis in GW, so where they form a band edge, the gap rests on the DFT code's correction for that basis, and may be off by a few tenths of an eV. But its accuracy isn't established for Ir, where the error may be larger.", "An edge lies between the mesh's points, where the correction is interpolated. The numerical error is about ±0.25 eV, mostly from the basis. That error's share from the basis isn't measured for this crystal, but is taken as 40% of the correction, and at least 0.25 eV."], "uncertainty_of_the_calculation": {"band gap": "0.25 eV"}}}, "run_times": {"this_calculation": ["G₀W₀@HSE06 quasiparticle energies with their ground state, 2 runs (12 atoms, 575 bands, 100 eV screening cutoff): 42 s (16 k-points) and 64 s (36 k-points) on 16 vCPUs.", "G₀W₀@HSE06 quasiparticle energies without the basis correction, with their ground state (12 atoms, 36 k-points, 575 bands, 100 eV screening cutoff): 44 s on 16 vCPUs (Intel Xeon).", "G₀W₀@HSE06 quasiparticle energies with the basis correction, with their ground state (12 atoms, 36 k-points, 400 bands, 100 eV screening cutoff): 44 s on 16 vCPUs (Intel Xeon).", "r²SCAN single point with band energies, 2 runs (12 atoms, 5×5×5 k-mesh): 23 s (bands at 1 k-point) and 25 s (bands at 14 k-points) on 4 vCPUs (Intel Xeon).", "r²SCAN+SOC single point with band energies (12 atoms, 72 k-points, with a search for the band edges over many further k-points): 15 s on 16 vCPUs (AMD EPYC).", "Together these used 59 vCPU-minutes."]}}